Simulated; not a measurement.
{"formula": "MnInAlTe4", "space_group": "I-4", "property": "orbital make-up of the electronic states", "method": {"name": "r²SCAN+rVV10, with Löwdin's projections of the states", "program": "our DFT code", "known_error": "In our tests on 61 crystals, our DFT code and VASP agreed within 0.05 eV on a centre and 1 point on a share nine times in ten, but another choice of orbitals often changes a share by 10 to 60% of itself, and typically moves a centre by 0.1 eV, or by 0.3 for an early metal's d and 0.7 for a metal's p."}, "notes": ["Our DFT code projects the states on free atoms' orbitals, made orthogonal by Löwdin's method, and our own script averages over energy, so counts and shares are approximate.", "A shell's centre is the mean energy of the middle 80% of its filled states, over all its element's atoms, and its marks are the means around their 10% and 90% points. Its count includes its share of the bonds, so a formally empty shell has one too.", "The shares of the highest filled and the lowest empty state are means over any states that are degenerate with them. Those within 0.3 eV can differ, since a flatter band nearby can outweigh that state.", "The rest of the states lies in shells that aren't named, such as most elements' outer s, or in no orbital, as between the atoms. Most metals' empty p shells aren't projected on, so their neighbours' counts and shares take in part of that weight.", "These states are calculated without spin–orbit coupling, which would split In 5p and Te 5p.", "The remaining notes are on the crystal's structure and ground state.", "Without a U, the gap in r²SCAN+rVV10 of a compound with moments on an open d shell can be several times too narrow.", "With spin–orbit coupling a gap in r²SCAN+rVV10 is usually too narrow, so it needn't be nearer the real one than the gap without.", "r²SCAN+rVV10 can choose the wrong magnetic order, or give one to a crystal that really has none."], "structure": {"cell": {"a": 6.228, "c": 11.97}, "sites": [["Mn", "2a", 0, 0, 0], ["In", "2b", 0, 0, 0.5], ["Al", "2c", 0, 0.5, 0.25], ["Te", "8g", 0.2363, 0.2533, 0.8603]], "relaxed_in": "r²SCAN+rVV10", "starting_structure": "a calculated one, made by putting other elements into a structure from the Materials Project or the Crystallography Open Database and relaxing it with the learned potential PET-OMat"}, "values": {"filled_shells": {"Mn 3d": {"electrons_per_atom": 5.4, "centre_eV": -3.0, "lower_mark_eV": -3.7, "upper_mark_eV": -1.2}, "In 5s": {"electrons_per_atom": 1.1, "centre_eV": -5.87, "lower_mark_eV": -11.1, "upper_mark_eV": -3.5}, "In 5p": {"electrons_per_atom": 1.7, "centre_eV": null, "lower_mark_eV": null, "upper_mark_eV": -1.2}, "Al 3p": {"electrons_per_atom": 1.8, "centre_eV": null, "lower_mark_eV": null, "upper_mark_eV": -1.5}, "Te 5s": {"electrons_per_atom": 1.7, "centre_eV": -10.75, "lower_mark_eV": -11.4, "upper_mark_eV": -7.3}, "Te 5p": {"electrons_per_atom": 4.5, "centre_eV": -2.13, "lower_mark_eV": -4.6, "upper_mark_eV": -0.5}}, "shares_within_0.3_eV_of_the_valence_band_top_percent": {"Te 5p": 83, "Mn 3d": 9, "In 5p": 3, "Te 5s": 1, "Al 3p": 1, "the rest": 3}, "shares_within_0.3_eV_of_the_conduction_band_bottom_percent": {"Mn 3d": 32, "Te 5p": 29, "In 5s": 26, "Al 3p": 2, "In 5p": 2, "Te 5s": 1, "the rest": 9}, "shares_of_the_highest_filled_state_percent": {"Te 5p": 82, "Mn 3d": 11, "In 5p": 2, "Te 5s": 1, "the rest": 3}, "shares_of_the_lowest_empty_state_percent": {"Te 5p": 33, "In 5s": 32, "Mn 3d": 23, "Al 3p": 2, "the rest": 10}}, "ground_state": {"method": "r²SCAN+rVV10", "program": "our DFT code", "energy_above_hull_meV_per_atom": 0, "magnetic_order": "antiferromagnetic"}, "notes_on_the_results": {"notes": ["Part of In 5p lies far down, among the s bands, which pull its lower mark down to −10.8 eV, and can pull its centre too, which comes out at −4.24 eV, so neither is given as a value.", "Part of Al 3p lies far down, among the s bands, which pull its lower mark down to −10.8 eV, and can pull its centre too, which comes out at −4.67 eV, so neither is given as a value.", "Energies are from the valence-band top, and states are counted down to −12 eV, or −17 for In 5s, In 5p, Al 3p, Te 5s and Te 5p. A shell may have gaps between its marks, so its centre is a mean and needn't be a level. Weight in a distant band can pull a mark far out, and the centre too."]}, "run_times": {"this_property": ["Our DFT code, r²SCAN+rVV10 single point with density of states (14 atoms, 60 k-points, 450-point k-mesh for the density of states, spin-polarised): 3.0 min on 16 vCPUs (AMD EPYC)."]}}